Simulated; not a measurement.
{"formula": "NaLi2SbCl6", "space_group": "R3", "property": "relaxed structure and formation energy", "method": {"name": "r²SCAN", "program": "dft", "known_error": "On oxides and halides in our tests, it missed measured formation enthalpies by 0.07 eV per atom and volumes by 1% on average. Its competing phases and elements may have used any of our builds. Put on one zero, their energies agreed within 0.13 meV per atom in nine of ten, but about one magnetic run in fifty ended in another state."}, "notes": ["A learned potential took the relaxation's first steps, and DFT finished it. No distortion of lower symmetry was looked for, except any that an order of spins or orbitals brings, so the crystal may be unstable against one.", "The values with spin–orbit coupling rest on a further run, with no atom moved. All the others leave it out.", "The hull is built from a list of measured and predicted phases of these elements, in the same method. Most of those were relaxed by a learned potential and then loosely by DFT, which in a few left the potential's cell as it was.", "A label such as Li1 counts that element's sites, in the structure's order.", "The formation energy is relative to bcc Na, bcc Li, rhombohedral Sb and Cl₂ molecules.", "Our list of phases has no other structure of this formula, so none was compared.", "The gap of a halide in r²SCAN is typically 25 to 35% too narrow, by our tests.", "With spin–orbit coupling a gap in r²SCAN is usually too narrow, so it needn't be nearer the real one than the gap without."], "structure": {"cell": {"a": 6.696, "c": 18.009}, "sites": [["Na", "3a", 0, 0, 0], ["Li", "3a", 0, 0, 0.1901], ["Li", "3a", 0, 0, 0.7173], ["Sb", "3a", 0, 0, 0.5125], ["Cl", "9b", 0.0383, 0.3445, 0.7736], ["Cl", "9b", 0.0545, 0.7051, 0.2689]], "relaxed_in": "r²SCAN", "before_relaxation": {"source": "a calculated one from the Alexandria database", "space_group": "R3", "cell": {"a": 6.763, "c": 18.386}, "sites": [["Na", "3a", 0, 0, 0], ["Li", "3a", 0, 0, 0.1908], ["Li", "3a", 0, 0, 0.7228], ["Sb", "3a", 0, 0, 0.514], ["Cl", "9b", 0.0334, 0.3463, 0.7739], ["Cl", "9b", 0.0536, 0.7053, 0.2683]]}}, "values": {"formation_energy_eV_per_atom": -1.636, "energy_above_hull_meV_per_atom": 28, "cohesive_energy_eV_per_atom": 3.09, "band_gap_eV": 3.81, "gap_is_direct": false, "least_direct_gap_eV": 3.84, "density_g_per_cm3": 2.65, "volume_Å3_per_atom": 23.31, "magnetic_order": "none", "formation_energy_with_spin_orbit_eV_per_atom": -1.632, "band_gap_with_spin_orbit_eV": 3.66, "least_direct_gap_with_spin_orbit_eV": 3.69, "dimensions_of_bonding": 3, "is_polar": true, "nearest_neighbours_Å": {"Li–Cl": 2.41, "Sb–Cl": 2.58, "Na–Cl": 2.8}, "neighbours": {"Na": "6 Cl (3 at 2.80 and 3 at 2.83 Å) [NaCl₆ octahedron, angles 79 to 104°]", "Li1": "6 Cl (3 at 2.56 and 3 at 2.60 Å) [LiCl₆ octahedron, angles 87 to 93°]", "Li2": "6 Cl (3 at 2.41 and 3 at 2.89 Å) [LiCl₆ octahedron, uneven bonds, angles 74 to 104°]", "Sb": "6 Cl (3 at 2.58 and 3 at 2.78 Å) [SbCl₆ octahedron, angles 83 to 100°]", "Cl1": "2 Li at 2.41 and 2.56 Å, 1 Sb at 2.78 Å and 1 Na at 2.83 Å", "Cl2": "1 Sb at 2.58 Å, 2 Li at 2.60 and 2.89 Å and 1 Na at 2.80 Å"}, "shortest_distances_of_other_pairs_Å": {"Na–Li": 3.42, "Li–Sb": 3.69}, "lowest_mixture_of_other_formulas": [{"formula": "LiCl", "space_group": "Fm-3m", "share_of_atoms": 0.4, "formation_energy_eV_per_atom": -2.071, "structure_is_from": "the Materials Project"}, {"formula": "SbCl3", "space_group": "Pnma", "share_of_atoms": 0.4, "formation_energy_eV_per_atom": -1.04, "structure_is_from": "the Materials Project"}, {"formula": "NaCl", "space_group": "Fm-3m", "share_of_atoms": 0.2, "formation_energy_eV_per_atom": -2.098, "structure_is_from": "the Materials Project"}], "energy_above_that_mixture_meV_per_atom": 28}, "notes_on_the_results": {"notes": ["Through its 6 Cl, Na shares a face with 1 Li, edges with 3 Li, and corners with 3 Li and 6 Sb. Through its 6 Cl, Li1 shares a face with 1 Na, edges with 3 Sb, and corners with 3 Na and 6 Li (Li–Cl–Li 136 to 143°). Through its 6 Cl, Li2 shares a face with 1 Sb, edges with 3 Na, and corners with 6 Li (Li–Cl–Li 136 to 143°) and 3 Sb. Through its 6 Cl, Sb shares a face with 1 Li, edges with 3 Li, and corners with 6 Na and 3 Li.", "No moments survive from a start with parallel spins.", "The band gap is indirect, from a point near k = (0.28, −0.17, 0.61) to the zone-boundary point k = (0, 0, 1.5). The least direct gap lies at the zone-boundary point k = (0, 0, 1.5). Here k is in the reciprocal axes of the conventional cell."]}, "run_times": {"relaxation_and_ground_state": ["The learned potential PET-MAD, first guess at the structure, which DFT may not use (10 atoms): 10 s on 4 vCPUs (AMD EPYC).", "r²SCAN single point, 3 runs (10 atoms): from 6 s (3×3×3 k-mesh) to 14 s (196 k-points) on 4 vCPUs (Intel Xeon), summing to 34 s.", "r²SCAN relaxation (10 atoms, 50 k-points, 5 steps): 11 s on 4 vCPUs (Intel Xeon).", "r²SCAN single point with band energies, 2 runs (10 atoms, 50 k-points): 10 s (bands at 33 k-points) and 13 s (bands at 41 k-points) on 4 vCPUs (Intel Xeon).", "r²SCAN+SOC single point with band energies, 2 runs (10 atoms, 3×3×3 k-mesh): 7 s (bands at 10 k-points) and 15 s (with a search for the band edges over many further k-points) on 16 vCPUs.", "Together these used 11 vCPU-minutes."]}}